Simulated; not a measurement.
{"formula": "MnCu3", "space_group": "I4/mmm", "property": "relaxed structure and formation energy", "method": {"name": "r²SCAN", "program": "dft", "known_error": "On magnetic metals in our tests, it missed measured formation enthalpies by 0.08 eV per atom and volumes by 2% on average. Its competing phases and elements may have used one too. Put on one zero, their energies agreed within 0.13 meV per atom in nine of ten, but about one magnetic run in fifty ended in another state."}, "notes": ["A learned potential took the relaxation's first steps, and DFT finished it. No distortion of lower symmetry was looked for, except any that an order of spins or orbitals brings, so the crystal may be unstable against one.", "The hull is built from a list of measured and predicted phases of these elements, in the same method. Most of those were relaxed by a learned potential and then loosely by DFT, which in a few left the potential's cell as it was.", "In our tests the cohesive energies of 22 transition metals missed by 0.4 eV per atom on average, and a compound carries its elements' errors in proportion.", "The states at the Fermi level are averaged over about 0.1 eV.", "A label such as Cu1 counts that element's sites, in the structure's order.", "The formation energy is relative to antiferromagnetic δ-Mn (lower in r²SCAN than its usual form) and fcc Cu.", "r²SCAN can give a metal moments that are too large, or that the real one lacks, and can choose the wrong order."], "structure": {"cell": {"a": 3.67, "c": 14.676}, "sites": [["Mn", "4e", 0, 0, 0.1256], ["Cu", "4c", 0, 0.5, 0], ["Cu", "4d", 0, 0.5, 0.25], ["Cu", "4e", 0, 0, 0.3758]], "relaxed_in": "r²SCAN", "before_relaxation": {"source": "a calculated one from the Alexandria database", "space_group": "I4/mmm", "cell": {"a": 3.742, "c": 14.369}, "sites": [["Mn", "4e", 0, 0, 0.1258], ["Cu", "4c", 0, 0.5, 0], ["Cu", "4d", 0, 0.5, 0.25], ["Cu", "4e", 0, 0, 0.3754]]}}, "values": {"formation_energy_eV_per_atom": -0.02, "energy_above_hull_meV_per_atom": 25, "cohesive_energy_eV_per_atom": 3.75, "band_gap_eV": 0.0, "states_at_fermi_level_per_eV_per_atom": 0.26, "unenhanced_sommerfeld_coefficient_mJ_per_K2_per_mol_of_atoms": 0.61, "density_g_per_cm3": 8.25, "volume_Å3_per_atom": 12.35, "magnetic_order": "antiferromagnetic", "kind_of_order_is_decided_in_this_method": true, "net_moment_μB_per_formula_unit": 0.0, "dimensions_of_bonding": 3, "is_polar": false, "nearest_neighbours_Å": {"Cu–Cu": 2.59, "Mn–Cu": 2.59}, "neighbours": {"Mn": "12 Cu (8 at 2.59 and 4 at 2.60 Å) [cuboctahedron]", "Cu1": "8 Cu at 2.59 Å and 4 Mn at 2.60 Å [cuboctahedron]", "Cu2": "4 Mn at 2.59 Å and 8 Cu (4 at 2.59 and 4 at 2.60 Å) [cuboctahedron]", "Cu3": "8 Cu (4 at 2.59 and 4 at 2.60 Å) and 4 Mn at 2.59 Å [cuboctahedron]"}, "shortest_distances_of_other_pairs_Å": {"Mn–Mn": 3.67}, "lowest_mixture_of_other_formulas": [{"formula": "MnCu4", "space_group": "I4/m", "share_of_atoms": 0.893, "formation_energy_eV_per_atom": -0.036, "structure_is_by_analogy": true}, {"formula": "Mn2Cu", "space_group": "I4/mmm", "share_of_atoms": 0.107, "formation_energy_eV_per_atom": -0.118, "structure_is_from": "our own calculations"}], "energy_above_that_mixture_meV_per_atom": 25}, "notes_on_the_results": {"notes": ["Another structure of this formula, one from the Materials Project in space group P6_3/mmc, lies 11 meV per atom above the crystal.", "Its electrons could fill whole bands, but these overlap the next by at least 1.80 eV."]}, "run_times": {"relaxation_and_ground_state": ["The learned potential PET-OMat, first guess at the structure, which DFT may not use (8 atoms): 7 s on 4 vCPUs (AMD EPYC).", "r²SCAN single point, 5 runs (8 atoms, spin-polarised): from 8 s (100 k-points) to 35 s (1,125 k-points) on 4 vCPUs (AMD EPYC), summing to 1.7 min.", "r²SCAN single point, 7 runs (16 atoms, spin-polarised): from 13 s (256 k-points, light settings) to 29 s (288 k-points, light settings) on 16 vCPUs (AMD EPYC), summing to 2.4 min.", "r²SCAN relaxation, 2 runs (8 atoms, spin-polarised, 6 steps): 15 s (400 k-points) and 24 s (1,125 k-points) on 16 vCPUs (AMD EPYC).", "r²SCAN single point with band energies (16 atoms, 484 k-points, bands at 123 k-points, spin-polarised): 41 s on 16 vCPUs (AMD EPYC).", "Together these used 67 vCPU-minutes."]}}